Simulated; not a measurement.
{"step": "SiBr4* → SiBr3* + Br*", "face": "Mo(111)", "about": "Part of a network of reactions for the thermal atomic layer deposition of Mo on itself. The slab was cut from the crystal at rev-vdW-DF2's lattice (a = 3.149 Å), and is 9.7 Å thick, with its lowest 50% of atoms held. In rev-vdW-DF2 its surface energy is 8% above that of the lowest face that was tried, (110). In rev-vdW-DF2's tests of this slab with Cl, CO and an adatom, a finer k-mesh than the energies' moved an energy of adsorption by up to 0.03 eV (1.5%), a wider cell (where the site was the same) by 0.010 eV (0.6%), and more held layers by 0.06 eV (3.7%), where the percentages are of those energies' mean size.", "method": "Plane-wave PAW DFT in our DFT code. rev-vdW-DF2 made the structures and vibrations, from starts that learned potentials proposed, and r²SCAN+rVV10, optB88-vdW and RPBE are single points on those structures. optB88-vdW is close kin to rev-vdW-DF2, so their agreement shows little, and RPBE has no dispersion, so it binds large fragments too weakly. A star marks what is adsorbed. Each fragment is alone in its cell on a clean face, where a film that grows is crowded and rough. Energies are electronic, with no zero-point energy unless they say so. The slab is Mo84, with its lowest 42 atoms held, in a cell of 1.20 nm² by 27.5 Å, with a dipole correction. Its k-mesh is 2×2 shifted for structures and 3×3 shifted for energies, which are extrapolated from a Gaussian smearing of 0.2 eV. Each energy had a search for lower electronic states. rev-vdW-DF2's also tested for a magnet, and the other methods have spin only where it found one. Wavenumbers are with the slab held still, so by the reduced mass the stretch of a bond to one of its atoms is too low, by up to about half where that atom is much the lighter. Reactants and products are each at their lowest found, and apart, from runs that aren't among those timed here. For a metal complex that any cycle doses, a whole silane, H2, O2, O3 and N2O, that is only among the forms in which it lands from the gas. Free molecules and solids were relaxed in rev-vdW-DF2 too, in cells and meshes of their own, and each method has one cutoff for them and the slab. Atoms count as bonded within 1.22 times the sum of their covalent radii plus 0.1 Å, and hollows of different stacking aren't told apart.", "search": "The learned potential PET-MAD began 36 scans and 80 guesses with the bonds half made, and refined the lowest, which it also tried at 24 other places. Another learned potential climbed from 32 copies of the lowest tops. DFT tried 1 of the lowest paths, and a lower one may exist. Moves between sites and conformers are taken to be faster than the step. One calculator jumped between all these structures, which is the likely cause of any warning on its trajectory's energy.", "known_errors": ["Against 15 barriers of small molecules on Ru, Rh, Ir and NiAl, derived from measurements (three are those of functionals that match molecular beams, one of them RPBE), the mean absolute error was 0.41 eV (46% of the mean size) in rev-vdW-DF2, 0.50 (55%) in r²SCAN+rVV10, 0.35 (39%) in optB88-vdW and 0.16 (18%) in RPBE. On average rev-vdW-DF2 put the 7 from the gas 0.56 eV (77%) too low, the 5 splittings on the surface 0.29 eV (31%) too low and the 3 recombinations 0.28 eV (22%) too high. In rev-vdW-DF2, 29 differences between them of over 0.2 eV (0.87 on average) were 58% off, and 86% had the right sign. So rev-vdW-DF2 missed our pass mark (0.2 eV and 25%, with differences under 50% off and 85% right in sign). RPBE met it. Trends between faces are barely tested. No measured case had a halogen, a precursor or a large ligand, or was on Mo or a silicide.", "A random 162 steps were searched again on PET-MAD alone, about three times as hard and from another seed. In rev-vdW-DF2 its top was over 0.1 eV lower (about 14% of a typical barrier) in 24, and that much higher in 11. Only 10 of the lower ones were converged saddles that lead to the products, and those were at most 0.5 eV lower.", "As a test of the program alone, VASP made r²SCAN+rVV10 single points on the same structures for 1099 steps of smaller fragments without spin. Its barriers differed from our DFT code's by a mean 0.004 eV (0.6% of their mean size), and by at most 0.03."], "outcome": "On the lowest proposed path DFT found no saddle, and its start relaxed straight to the products. The top is no stationary point: DFT relaxed it with its reacting coordinates held where PET-MAD's path was highest, and with springs on any other bond within the adsorbate that was about to part. Its distances from the slab were held too, as a first relaxation slid away from that point or was otherwise unsound.", "top_above_the_free_molecule_eV": {"rev-vdW-DF2": -0.66, "r²SCAN+rVV10": -0.68, "optB88-vdW": -0.74, "RPBE": 0.09, "range": "0.83 eV, 153% of their mean size (0.08 eV without RPBE)", "signs": "differ, but only by RPBE's"}, "rates": {"about": "By transition-state theory, at kT/h over the highest in free energy of the top and the two sides, with no tunnelling, diffusion or count of equivalent paths. Where two fragments meet, a constant is per site, and is to be multiplied by both coverages. The adsorbate's atoms vibrate harmonically on a rigid slab, with imaginary modes and those under 50 cm⁻¹ raised to that, which understates the entropy of what is loosely bound.", "°C": [200, 300, 400], "backward": {"rev-vdW-DF2_zero_point_change_to_the_top_eV": 0.01, "rev-vdW-DF2_prefactor_over_the_top_at_300_°C_per_s": "3.0e+12", "log10_rate_constant_per_s": {"rev-vdW-DF2": [-30.8, -23.2, -17.9], "r²SCAN+rVV10": [-35.2, -26.9, -21.1], "optB88-vdW": [-30.4, -22.9, -17.7], "RPBE": [-24.1, -17.7, -13.2], "range": [11.1, 9.2, 7.9], "range_without_RPBE": [4.8, 4.0, 3.4]}}}, "in_rev-vdW-DF2": {"apart": {"Br*": "Br to 3 Mo", "SiBr3*": "Br to 1 Mo (×3); Si to 4 Mo"}, "along_the_path": {"top": {"eV_against_the_top_on_the_structures_mesh": 0.0, "parting_Si2–Br3_Å": 2.57, "bonded": "Br to 3 Mo"}, "after": {"eV_against_the_top_on_the_structures_mesh": -7.66, "parting_Si2–Br3_Å": 3.64, "bonded": "Br to 3 Mo (×4); Si to 7 Mo"}}, "at_the_top": {"bonds_to_the_slab_Å": {"Br3–Mo(s)": [2.74, 2.82, 2.85]}, "own_bonds_Å": {"Br1–Si2": 2.24, "Si2–Br3": 2.57, "Si2–Br4": 2.25, "Si2–Br5": 2.25}, "bader_charge_e": -0.46, "bader_charges_e": {"Br1": -0.6, "Si2": 1.87, "Br3": -0.5, "Br4": -0.61, "Br5": -0.62}, "work_function_eV": {"clean": 4.27, "with_it": 4.48}, "d_band_centre_of_the_bonded_atoms_when_clean_eV": -0.13, "largest_move_of_a_slab_atom_Å": 0.06, "wavenumbers_cm-1": "16i 8i 6 18 30 33 71 83 87 95 106 146 337 421 435", "structure_Å": "Br1 0.00 0.00 5.45; Si2 -0.49 1.72 4.10; Br3 0.41 1.25 1.74; Br4 0.51 3.62 4.75; Br5 -2.72 2.03 4.03; Mo(s) -0.84 1.47 -0.69; Mo(s) 0.91 3.44 0.03; Mo(s) 0.05 -1.01 0.04"}}, "notes": ["SiBr4* has no energy, as it relaxed to 4 Br* + Si*.", "Past the top further bonds part, to give 4 Br* + Si*, so the path doesn't end at the equation's products, and any backward rate follows only from detailed balance."], "doubts": ["Some of these results are doubtful; see the notes after them."], "notes_on_the_results": {"doubts": ["On PET-MAD the molecule broke as it landed in 110 of 112 tries, so it probably also has a faster way to split than this one."]}, "run_times": ["a search for a fragment's poses with the learned potential PET-MAD (89 atoms): 822 s on 16 vCPUs (AMD EPYC).", "a search for a step's saddles with the learned potential PET-MAD (89 atoms): 2,913 s on 16 vCPUs (AMD EPYC).", "rev-vdW-DF2 search for a saddle and its ends in our DFT code, with the learned potential PET-MAD choosing the steps, 2 runs (89 atoms): 187 to 2,522 s each on 16 vCPUs (AMD EPYC).", "rev-vdW-DF2 relaxation of a slab in our DFT code (84 atoms): 71 s on 16 vCPUs (Intel Xeon).", "rev-vdW-DF2 single point on a slab in our DFT code, with a search for lower electronic states, 3 runs (84 to 89 atoms): 73 to 595 s each on 16 vCPUs (AMD EPYC, Intel Xeon).", "r²SCAN+rVV10 single point on a slab in our DFT code, with a search for lower electronic states, 2 runs (84 to 89 atoms): 220 to 269 s each on 16 vCPUs (AMD EPYC).", "optB88-vdW single point on a slab in our DFT code, with a search for lower electronic states, 2 runs (84 to 89 atoms): 70 to 113 s each on 16 vCPUs (AMD EPYC, Intel Xeon).", "RPBE single point on a slab in our DFT code, with a search for lower electronic states, 2 runs (84 to 89 atoms): 80 to 140 s each on 16 vCPUs (AMD EPYC, Intel Xeon).", "searches for saddles and their ends with a learned potential, and not DFT (89 atoms): 37 s on one shared H100.", "rev-vdW-DF2 relaxation of a held top in our DFT code, with the learned potential PET-MAD choosing the steps (89 atoms): 252 s on 16 vCPUs (Intel Xeon).", "rev-vdW-DF2 force constants of an adsorbate by finite differences in our DFT code (89 atoms): 612 s on 16 vCPUs (AMD EPYC)."]}